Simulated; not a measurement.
{"material": "amorphous Ta₅₆Hf₁₇Al₁₅Zr₁₂ oxide", "family": "optical oxide films and glasses", "design": {"base": "Ta", "second": "Zr", "second_percent": 12, "third": "Hf", "third_percent": 17, "fourth": "Al", "fourth_percent": 15}, "nominal_atomic_percent": {"Al": 4.68, "Hf": 5.3, "O": 68.8, "Ta": 17.47, "Zr": 3.74}, "method": "One cell of this glass, which learned potentials quenched from the melt and DFT then relaxed. One cell's values scatter about the glass's. Springs kept the hot anions from pairing. So fast a quench leaves more disorder than a real glass has, and the composition may really crystallise or unmix. VASP then calculated the cells in r²SCAN+rVV10 at one k-point, without spin. A cell counts as relaxed if no force is over 0.15 eV/Å. A learned potential proposes how the ions follow a strain or a field, and directions in which it slides are pinned. That can leave one cell's modulus a fifth too high. The moduli are Voigt's averages, an upper bound. Neighbours are counted within 1.32 times the cation's usual distance to its three nearest anions, and their means are over the cations. The mean bond length averages each kind of bond's median. The formation energy is from the elements' crystals and molecules, whose runs had their own cutoff and k-meshes, with no correction. The electrons' responses are plain r²SCAN's. The spectrum is of independent electrons on a finer mesh, with the empty bands raised by HSE06's shift. Tauc's line is fitted where α is 30,000 to 200,000 per cm, and no gap is given where it ends well below the cells' lowest transitions. The index is at 633 nm, from ε∞ in a finite field, with that spectrum's dispersion.", "check_against_measurements": {"summary": "Against measurements on dense films and bulk glasses of oxides and oxynitrides, this method's mean error, and its root-mean-square error in a change, were: density 1% low and 5% (45 cases); Young's modulus 18% low and 21% (29 cases); index 1% high and 3% (34 cases); dielectric constant κ 3% low and 37% (76 cases); Tauc gap 13% low and 23% (31 cases, and 1 with no value). Over amorphous materials of all sorts, they were 1% high and 2% for 50 bond lengths, and 1% high and 13% for 53 coordination numbers. No formation energy or thermal conductivity was compared.", "properties": {"density": {"bar": "met", "least_change_taken_as_resolved": "12%"}, "Young's modulus": {"bar": "missed, with an error in a change of 21% (23% among films), against a bar of 11% and 64% for predicting no change", "least_change_taken_as_resolved": "26%"}, "refractive index": {"bar": "missed, with an error in a change of 4.1% among films, against a bar of 3.5% and 19% for predicting no change", "least_change_taken_as_resolved": "7%"}, "dielectric constant κ": {"bar": "missed, with an error in a change of 37% (45% among films), against a bar of 15% and 90% for predicting no change", "least_change_taken_as_resolved": "57%"}, "Tauc gap": {"bar": "missed, with an error in a change of 23%, against a bar of 9% and 39% for predicting no change", "least_change_taken_as_resolved": "26%"}, "mean bond length": {"bar": "missed, with an error in a change of 2.7% among films, against a bar of 2% and 22% for predicting no change", "least_change_taken_as_resolved": "4%"}, "mean coordination number": {"bar": "missed, with an error in a change of 13% (15% among films), against a bar of 10% and 69% for predicting no change", "least_change_taken_as_resolved": "17%"}}}, "atoms_in_the_cell": {"Al": 5, "Hf": 5, "O": 68, "Ta": 17, "Zr": 4}, "density_g_per_cm3": 7.362, "youngs_modulus_gpa": 124.762, "mean_coordination": 5.839, "mean_bond_length_angstrom": 2.0, "formation_energy_ev_per_atom": -3.233, "static_dielectric_constant": 17.448, "refractive_index": 2.076, "tauc_gap_ev": 4.859, "bulk_modulus_gpa": 89.183, "shear_modulus_gpa": 49.241, "electronic_dielectric_constant": 4.156, "hse06_gap_between_levels_at_gamma_ev": 4.893, "failures": [], "structure_from_the_learned_potential": {"cubic_cell_side_angstrom": 10.891, "positions_angstrom": {"Al": [[5.382, 6.771, 0.495], [7.145, 2.296, 8.948], [2.79, 7.019, 6.469], [7.734, 7.4, 8.833], [7.114, 8.928, 2.242]], "Hf": [[1.989, 9.465, 4.012], [5.148, 10.78, 4.093], [3.764, 2.485, 7.885], [5.942, 0.695, 0.911], [4.262, 8.299, 9.242]], "O": [[3.995, 6.185, 1.804], [6.319, 0.706, 5.437], [5.372, 10.266, 10.176], [8.31, 9.279, 9.645], [6.36, 6.312, 5.473], [0.982, 1.77, 0.667], [7.46, 0.754, 7.813], [1.036, 10.631, 5.57], [9.462, 7.552, 5.787], [8.811, 8.272, 1.638], [1.948, 9.401, 1.929], [2.692, 3.172, 2.646], [4.537, 7.157, 7.275], [3.234, 7.921, 3.431], [6.179, 7.409, 2.135], [4.997, 3.905, 6.714], [4.172, 8.261, 0.409], [10.015, 0.039, 1.831], [5.385, 2.424, 8.885], [9.653, 6.242, 3.508], [0.454, 8.979, 8.036], [8.116, 3.606, 9.843], [5.622, 10.035, 2.315], [7.647, 10.275, 1.133], [10.862, 8.975, 3.778], [5.512, 1.599, 3.026], [0.458, 1.803, 3.829], [7.613, 4.614, 2.682], [0.524, 5.564, 9.052], [3.433, 5.928, 5.118], [2.678, 8.807, 6.051], [6.269, 7.743, 9.792], [2.863, 4.311, 8.1], [2.361, 7.141, 8.258], [7.731, 3.222, 7.451], [5.33, 9.483, 7.764], [4.26, 6.201, 9.893], [0.857, 0.872, 7.762], [3.221, 0.079, 4.061], [10.585, 8.349, 10.882], [7.205, 3.482, 5.088], [3.37, 0.63, 7.105], [0.841, 4.694, 4.382], [9.547, 3.065, 1.408], [9.181, 10.753, 5.734], [6.538, 5.423, 0.337], [9.688, 4.932, 6.586], [9.419, 5.573, 0.619], [2.508, 4.316, 0.093], [2.795, 9.67, 9.019], [10.289, 0.201, 10.082], [7.356, 5.74, 8.03], [6.789, 2.685, 1.291], [7.229, 0.961, 10.158], [7.782, 9.115, 3.888], [4.11, 1.516, 0.712], [8.368, 1.801, 3.636], [1.856, 7.199, 10.586], [1.019, 6.735, 2.033], [4.999, 4.395, 3.627], [2.474, 2.057, 9.505], [10.035, 2.333, 6.161], [9.423, 6.872, 8.967], [10.566, 3.075, 9.067], [1.075, 6.714, 6.062], [7.519, 8.472, 7.386], [5.314, 8.726, 4.827], [2.288, 2.772, 5.872]], "Ta": [[2.639, 7.746, 1.479], [0.413, 7.569, 9.223], [6.468, 3.248, 3.289], [9.898, 1.736, 2.584], [6.628, 4.637, 6.571], [2.649, 2.606, 0.877], [9.351, 9.142, 4.846], [5.937, 8.04, 6.426], [2.565, 5.468, 9.475], [2.099, 10.148, 7.368], [10.064, 6.839, 1.817], [9.368, 9.859, 0.329], [7.881, 4.262, 0.775], [6.79, 10.237, 8.943], [0.739, 1.621, 5.721], [10.529, 5.941, 5.277], [0.59, 1.606, 9.562]], "Zr": [[9.425, 4.758, 8.56], [8.016, 1.558, 5.948], [4.875, 6.63, 3.572], [2.714, 4.144, 4.419]]}}, "structure_relaxed_by_dft": {"cubic_cell_side_angstrom": 10.781, "positions_angstrom": {"Al": [[5.161, 6.54, 0.716], [7.014, 2.255, 8.936], [2.637, 7.056, 6.276], [7.888, 7.533, 8.356], [7.095, 8.721, 2.382]], "Hf": [[1.907, 9.545, 3.982], [5.246, 10.734, 4.459], [3.603, 2.321, 7.954], [5.868, 0.636, 1.19], [3.876, 8.202, 9.21]], "O": [[3.867, 6.128, 1.898], [6.302, 1.615, 5.188], [4.795, 10.05, 9.386], [8.138, 9.156, 9.322], [6.165, 6.31, 5.542], [0.868, 1.701, 0.896], [7.474, 0.868, 7.805], [1.11, 0.146, 5.441], [9.243, 6.926, 5.337], [8.827, 8.082, 1.772], [1.91, 9.472, 1.896], [2.845, 3.022, 2.812], [4.204, 7.563, 7.172], [3.089, 7.9, 3.44], [6.136, 7.237, 2.233], [4.88, 3.865, 6.498], [4.359, 8.209, 0.48], [9.478, 0.015, 1.721], [5.286, 2.492, 8.806], [9.941, 5.607, 3.213], [0.1, 8.821, 7.482], [7.975, 3.421, 9.87], [5.789, 9.987, 2.678], [7.252, 9.706, 0.871], [10.708, 8.979, 4.122], [5.346, 1.56, 3.038], [0.504, 1.72, 3.576], [7.477, 4.515, 2.7], [0.535, 5.649, 9.54], [3.438, 5.864, 5.15], [2.38, 8.815, 5.91], [6.117, 8.099, 8.552], [2.683, 4.136, 8.17], [2.071, 6.793, 7.974], [7.647, 3.265, 7.498], [5.763, 10.035, 6.693], [4.248, 6.163, 9.761], [0.726, 1.007, 7.758], [3.375, 0.086, 4.174], [10.485, 8.29, 10.688], [7.515, 3.856, 5.13], [3.294, 0.357, 7.387], [1.128, 4.006, 4.809], [9.482, 3.175, 1.366], [9.013, 10.678, 5.804], [6.382, 5.372, 0.307], [10.067, 4.896, 6.918], [9.151, 5.531, 0.354], [2.654, 4.14, 0.231], [2.075, 9.261, 8.912], [10.018, 0.191, 10.003], [7.419, 5.776, 7.984], [6.832, 2.476, 1.438], [6.809, 0.798, 10.082], [7.79, 8.987, 4.007], [4.01, 1.196, 0.81], [8.415, 1.921, 3.638], [2.164, 7.36, 10.356], [1.075, 6.732, 1.756], [5.121, 4.3, 3.751], [2.41, 1.887, 9.636], [10.004, 2.518, 6.07], [9.497, 6.946, 8.7], [10.504, 3.139, 9.222], [1.091, 6.634, 5.47], [7.804, 8.352, 6.773], [5.169, 8.525, 4.698], [2.71, 2.432, 5.981]], "Ta": [[2.661, 7.811, 1.505], [0.544, 7.672, 8.97], [6.579, 2.986, 3.5], [9.835, 1.719, 2.383], [6.577, 4.63, 6.563], [2.639, 2.426, 1.071], [9.177, 8.885, 5.204], [5.876, 8.093, 6.402], [2.488, 5.329, 9.54], [1.727, 10.153, 7.192], [10.008, 6.597, 1.671], [9.103, 9.611, 0.222], [7.713, 4.193, 0.846], [6.503, 10.176, 8.658], [0.85, 2.075, 5.411], [10.497, 5.536, 5.193], [0.504, 1.566, 9.588]], "Zr": [[9.363, 4.816, 8.756], [8.147, 1.69, 6.032], [4.818, 6.634, 3.699], [3.311, 3.911, 4.707]]}}, "run_times": ["melt and quench on the learned potential PET-MAD-S 1.6 (with VASP's single points, to correct its pressure), 6 runs (99 to 100 atoms): 4,722 to 6,425 s each on 4 vCPUs (AMD EPYC, Intel Xeon).", "r²SCAN+rVV10 relaxation in VASP, 6 runs (99 to 100 atoms): 613 to 1,842 s each on 16 vCPUs (AMD EPYC, Intel Xeon).", "r²SCAN response to a field in VASP, 4 runs (99 to 100 atoms): 1,066 to 3,986 s each on 16 vCPUs (AMD EPYC, Intel Xeon).", "r²SCAN+rVV10 force constants in VASP, 4 runs (99 to 100 atoms): 483 to 1,973 s each on 16 vCPUs (AMD EPYC, Intel Xeon).", "r²SCAN+rVV10 elastic constants in VASP, 6 runs (99 to 100 atoms): 756 to 1,313 s each on 16 vCPUs (AMD EPYC, Intel Xeon).", "HSE06 levels in VASP, 4 runs (99 to 100 atoms): 138 to 279 s each on 16 vCPUs (AMD EPYC, Intel Xeon).", "r²SCAN optical spectrum in VASP, 4 runs (99 to 100 atoms): 566 to 899 s each on 16 vCPUs (AMD EPYC, Intel Xeon)."]}